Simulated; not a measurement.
{"formula": "La4PdPt2", "space_group": "C2/m", "property": "Bader charges", "method": {"name": "r²SCAN, with Bader's analysis of the density", "program": "our DFT code", "known_error": "In our tests on over 100 crystals, our DFT code's and VASP's mean charges of an element differed by 0.01 e in the median, and by about 0.3 e at most, in perchlorates, where our DFT code's match a calculation with all the electrons."}, "notes": ["Sites are numbered by element in the order of the structure's list, and are given only where an element's atoms differ by 0.05 e or more.", "A Bader charge is not an oxidation state: in a salt it's usually smaller, and in an alloy it also counts how the atoms share the space.", "Our own script averages the atoms' charges, and gives any maximum of the density on a bond between two like atoms of a non-metal or metalloid to those atoms.", "Electrons between the atoms, as in an electride, count as an atom's unless the density has a maximum there.", "The values leave out spin–orbit coupling."], "structure": {"cell": {"a": 14.749, "b": 4.387, "c": 7.407, "beta": 118.56}, "sites": [["La", "4i", 0.1453, 0, 0.7856], ["La", "4i", 0.3875, 0, 0.6931], ["Pd", "2a", 0, 0, 0], ["Pt", "4i", 0.2268, 0, 0.236]], "relaxed_in": "r²SCAN", "starting_structure": "a calculated one from the Alexandria database"}, "values": {"mean_charges_e": {"La": 1.23, "Pd": -1.31, "Pt": -1.8}, "charges_of_unlike_sites_e": {"La1": 1.14, "La2": 1.31}, "mean_basin_volumes_Å3": {"La": 28.6, "Pd": 30.3, "Pt": 32.8}}, "ground_state": {"method": "r²SCAN", "program": "our DFT code", "energy_above_hull_meV_per_atom": 59, "magnetic_order": "none"}, "run_times": {"this_property": ["Our DFT code, r²SCAN single point with Bader charges (7 atoms, 480 k-points): 16 s on 16 vCPUs (AMD EPYC)."]}}